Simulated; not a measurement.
{"material": "amorphous Sb₁₇Te₈₃", "family": "selector and phase-change alloys", "design": {"base": "Te", "second": "Sb", "second_percent": 17, "third": null, "third_percent": 0, "fourth": null, "fourth_percent": 0}, "nominal_atomic_percent": {"Sb": 17.0, "Te": 83.0}, "method": "One cell of this glass. A learned potential (a NEP) made a melt of about 100 atoms at 1400 K. The DFT code then cooled it on r²SCAN+rVV10's own forces, from 1200 to 300 K at 14 K/ps under 0.3 GPa, at Γ, with large-core PAW datasets, a cutoff of 300 eV, a smearing of 0.15 eV, steps of 12 fs and a loose convergence of the electrons. It then relaxed the atoms and the volume at 0 K, with its usual datasets. One cell's values scatter about the glass's. The load was chosen to bring six trial glasses near their measured densities when a learned potential cooled them. So fast a quench leaves more disorder than a real glass has, and the composition may really crystallise or unmix. The DFT code calculated the cells in r²SCAN+rVV10 at Γ, without spin. A cell counts as relaxed if no force is over 0.15 eV/Å. A learned potential proposes how the ions follow a strain or a field, and directions in which it slides are pinned. That can leave one cell's modulus a fifth too high. The moduli are Voigt's averages, an upper bound. Neighbours are counted within 0.4 Å of the sum of their covalent radii but not across four-membered rings, and their means are over the atoms. The mean bond length averages each kind of bond's median. The formation energy is from the elements' crystals, in the same build and at the same cutoff but on their own k-meshes, with no correction. The electrons' responses are plain r²SCAN's. ε∞ and the Born charges are by perturbation theory, on a shifted 2×2×2 mesh. The spectrum is the DFT code's, of independent electrons on a 2×2×2 mesh, with the empty bands raised by HSE06's shift. Tauc's line is fitted where α is 100,000 to 400,000 per cm. The index is at 1550 nm, from that spectrum alone. The index leaves out the defects' absorption, below the Tauc gap or under 0.25 eV in r²SCAN. From that cut up to the foot of the range of Tauc's fit, or to 0.2 eV above the cut if that is higher, ε₂ is capped by a curve of Tauc's form, (1 − cut/E)², which is scaled to meet the spectrum there, so that ε₂ falls to zero with no step. That shape is a choice. The cut, and the share of ε₂ that the cap keeps, are the whole glass's. A nearly gapless cell's index can be a fifth from the others'. In plain r²SCAN this cell's gap is 0.64 eV at Γ, but 0.45 eV on the spectrum's mesh, so a gap at Γ overstates its band gap.", "check_against_measurements": "None of these values has been checked against measurements.", "atoms_in_the_cell": {"Sb": 18, "Te": 86}, "density_g_per_cm3": 5.727, "youngs_modulus_gpa": null, "mean_coordination": 2.423, "mean_bond_length_angstrom": 2.86, "formation_energy_ev_per_atom": 0.066, "static_dielectric_constant": 38.984, "refractive_index": 4.77, "tauc_gap_ev": 0.701, "bulk_modulus_gpa": null, "shear_modulus_gpa": null, "electronic_dielectric_constant": 19.037, "hse06_gap_between_levels_at_gamma_ev": 0.916, "failures": [], "structure_relaxed_by_dft": {"cubic_cell_side_angstrom": 15.629, "positions_angstrom": {"Sb": [[11.91, 14.073, 2.944], [7.503, 1.197, 5.973], [0.586, 6.207, 7.486], [9.793, 7.904, 13.567], [12.663, 0.764, 10.742], [6.017, 12.432, 1.701], [4.349, 3.179, 4.33], [0.386, 9.478, 9.725], [7.923, 5.715, 7.372], [14.18, 2.416, 0.053], [12.253, 13.814, 9.479], [11.295, 7.602, 9.817], [3.941, 7.369, 8.969], [5.148, 15.445, 10.806], [4.083, 1.375, 0.82], [5.228, 9.145, 2.777], [12.709, 9.254, 3.674], [4.987, 12.434, 13.447]], "Te": [[11.878, 11.066, 5.704], [12.011, 1.579, 5.867], [10.523, 10.892, 0.867], [4.208, 1.878, 12.494], [3.303, 5.502, 3.047], [0.359, 8.235, 1.321], [8.484, 6.683, 10.862], [7.89, 8.495, 3.465], [14.663, 14.558, 13.498], [1.831, 1.483, 6.469], [13.608, 10.524, 11.935], [9.535, 10.698, 12.394], [1.856, 8.973, 7.279], [10.629, 8.144, 0.731], [13.345, 5.907, 1.372], [11.573, 5.07, 3.325], [14.973, 3.443, 6.993], [11.809, 14.161, 0.115], [13.385, 11.31, 1.701], [5.037, 9.118, 14.215], [14.866, 14.381, 6.408], [3.487, 12.573, 8.742], [12.55, 3.752, 12.549], [10.871, 14.648, 6.153], [0.208, 7.902, 14.103], [10.799, 10.453, 9.938], [3.776, 10.429, 10.435], [6.48, 8.088, 7.808], [2.19, 1.82, 2.869], [10.616, 14.694, 11.634], [0.024, 0.1, 0.422], [7.438, 5.901, 0.253], [7.042, 5.099, 4.726], [2.139, 10.359, 0.852], [2.716, 13.604, 11.862], [6.68, 10.562, 11.204], [2.776, 6.98, 12.927], [15.301, 3.374, 13.16], [8.591, 11.583, 7.54], [15.435, 6.253, 4.734], [6.139, 3.917, 14.297], [4.603, 11.066, 6.61], [11.107, 2.39, 8.9], [0.195, 10.654, 13.755], [6.202, 2.035, 2.531], [12.415, 7.633, 12.525], [7.537, 12.785, 9.81], [3.594, 3.959, 15.404], [5.943, 2.638, 7.942], [9.91, 4.973, 14.759], [10.67, 1.007, 15.054], [14.985, 14.893, 3.676], [8.99, 14.587, 3.395], [3.463, 3.598, 10.348], [10.051, 2.242, 1.843], [15.352, 2.789, 9.671], [15.541, 4.141, 1.803], [4.329, 7.401, 4.82], [1.039, 6.824, 10.653], [12.32, 6.575, 5.716], [1.677, 0.716, 9.218], [7.712, 14.483, 0.87], [0.589, 12.276, 2.259], [3.756, 14.082, 3.899], [8.992, 0.097, 8.152], [3.252, 5.089, 7.358], [12.789, 4.569, 9.916], [14.378, 11.711, 6.794], [9.255, 3.333, 5.159], [9.137, 4.311, 12.123], [7.091, 10.818, 15.176], [4.594, 7.219, 0.754], [13.796, 8.411, 8.315], [12.543, 1.288, 3.026], [5.007, 5.72, 11.246], [8.799, 11.09, 3.287], [9.879, 7.716, 6.677], [15.473, 8.996, 4.354], [4.136, 15.401, 6.302], [3.731, 13.31, 0.225], [14.601, 12.988, 10.792], [1.293, 0.35, 12.531], [7.339, 1.724, 10.145], [6.726, 12.668, 5.722], [6.815, 14.557, 12.91], [2.441, 11.771, 4.583]]}}, "notes_on_the_results": {"why_null": "Values of youngs_modulus_gpa, bulk_modulus_gpa and shear_modulus_gpa that aren't known to be sound are left out."}, "run_times": ["melt and quench on a learned NEP in LAMMPS, and an anneal on PET-MAD-S 1.6, of which only 4 hot melts are used here, 6 runs (97 to 104 atoms): 855 to 1,408 s each on 4 vCPUs (AMD EPYC).", "r²SCAN+rVV10 dynamics in the DFT code, for one of a quench's four stages, 16 runs (97 to 104 atoms): 2,327 to 5,520 s each on 16 vCPUs (AMD EPYC, Intel Xeon).", "r²SCAN+rVV10 relaxation, 4 runs (97 to 104 atoms): 147 to 753 s each on 8 vCPUs (Intel Xeon).", "r²SCAN+rVV10 elastic constants in the DFT code, with the ions' moves proposed by the learned potential PET-MAD-S 1.6, 4 runs (97 to 104 atoms): 186 to 306 s each on 16 vCPUs (Intel Xeon).", "r²SCAN optical spectrum and HSE06 levels in the DFT code, 4 runs (97 to 104 atoms): 165 to 238 s each on 16 vCPUs (AMD EPYC, Intel Xeon).", "r²SCAN response to a field in the DFT code, 2 runs (97 to 104 atoms): 1,164 to 1,264 s each on 16 vCPUs (AMD EPYC, Intel Xeon).", "r²SCAN+rVV10 force constants in the DFT code, along moves proposed by the learned potential PET-MAD-S 1.6, 2 runs (97 to 104 atoms): 134 to 149 s each on 16 vCPUs (AMD EPYC, Intel Xeon)."]}